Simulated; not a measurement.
{"formula": "C28H34N4O2", "space_group": "P-1", "property": "orbital make-up of the electronic states", "method": {"name": "r²SCAN+rVV10, with Löwdin's projections of the states", "program": "our DFT code", "known_error": "In our tests on 61 crystals, our DFT code and VASP agreed within 0.05 eV on a centre and 1 point on a share nine times in ten, but another choice of orbitals often changes a share by 10 to 60% of itself, and typically moves a centre by 0.1 eV, or by 0.3 for an early metal's d and 0.7 for a metal's p."}, "notes": ["Our DFT code projects the states on free atoms' orbitals, made orthogonal by Löwdin's method, and our own script averages over energy, so counts and shares are approximate.", "A shell's centre is the mean energy of the middle 80% of its filled states, over all its element's atoms, and its marks are the means around their 10% and 90% points. Its count includes its share of the bonds, so a formally empty shell has one too.", "Energies are from the valence-band top, and states are counted down to −12 eV. A shell may have gaps between its marks, so its centre is a mean and needn't be a level. Weight in a distant band can pull a mark far out, and the centre too.", "The shares of the highest filled and the lowest empty state are means over any states that are degenerate with them. Those within 0.3 eV can differ, since a flatter band nearby can outweigh that state.", "The rest of the states lies in shells that aren't named, such as most elements' outer s, or in no orbital, as between the atoms."], "caution": "Some of these results are doubtful; see the notes after them.", "structure": {"cell": {"a": 5.09, "b": 10.008, "c": 11.589, "alpha": 100.52, "beta": 94.45, "gamma": 104.02}, "sites": [["C", "2i", 0.0037, 0.3832, 0.0498], ["C", "2i", 0.0241, 0.2617, 0.1043], ["C", "2i", 0.0793, 0.0348, 0.8515], ["C", "2i", 0.1063, 0.149, 0.7975], ["C", "2i", 0.1421, 0.214, 0.4522], ["C", "2i", 0.1505, 0.3862, 0.7014], ["C", "2i", 0.2263, 0.6169, 0.0245], ["C", "2i", 0.2287, 0.5007, 0.0736], ["C", "2i", 0.2379, 0.9406, 0.8259], ["C", "2i", 0.2201, 0.5233, 0.6583], ["C", "2i", 0.2926, 0.1746, 0.7155], ["C", "2i", 0.3902, 0.2833, 0.5448], ["C", "2i", 0.4236, 0.9638, 0.7447], ["C", "2i", 0.4499, 0.0774, 0.6899], ["H", "2i", -0.0209, 0.2667, 0.4659], ["H", "2i", -0.0259, 0.2171, 0.8185], ["H", "2i", 0.0669, 0.6679, 0.3274], ["H", "2i", 0.0599, 0.1033, 0.4551], ["H", "2i", 0.0711, 0.9821, 0.0881], ["H", "2i", 0.0885, 0.5879, 0.6938], ["H", "2i", 0.1935, 0.2188, 0.3631], ["H", "2i", 0.1723, 0.4109, 0.798], ["H", "2i", 0.1848, 0.5069, 0.5621], ["H", "2i", 0.3877, 0.7881, 0.8871], ["H", "2i", 0.402, 0.7078, 0.0462], ["H", "2i", 0.4042, 0.5, 0.1321], ["H", "2i", 0.4007, 0.9091, 0.3715], ["H", "2i", 0.4319, 0.5829, 0.6888], ["H", "2i", 0.4853, 0.3893, 0.5335], ["H", "2i", 0.4492, 0.1078, 0.2746], ["H", "2i", 0.4549, 0.7746, 0.4673], ["O", "2i", 0.2488, 0.2425, 0.1336], ["N", "2i", 0.216, 0.8227, 0.8791], ["N", "2i", 0.3264, 0.294, 0.6664]], "relaxed_in": "r²SCAN+rVV10", "starting_structure": "a measured one from the Crystallography Open Database"}, "values": {"filled_shells": {"C 2p": {"electrons_per_atom": 2.8, "centre_eV": -5.66, "lower_mark_eV": -9.7, "upper_mark_eV": -2.2}, "H 1s": {"electrons_per_atom": 0.7, "centre_eV": -6.16, "lower_mark_eV": -10.3, "upper_mark_eV": -3.8}, "O 2p": {"electrons_per_atom": 4.7, "centre_eV": -4.06, "lower_mark_eV": -7.6, "upper_mark_eV": -1.8}, "N 2p": {"electrons_per_atom": 3.5, "centre_eV": -5.84, "lower_mark_eV": -10.6, "upper_mark_eV": -0.8}}, "shares_within_0.3_eV_of_the_valence_band_top_percent": {"C 2p": 50, "N 2p": 39, "H 1s": 5, "O 2p": 3, "the rest": 3}, "shares_within_0.3_eV_of_the_conduction_band_bottom_percent": {"C 2p": 75, "O 2p": 12, "N 2p": 9, "H 1s": 1, "the rest": 4}, "shares_of_the_highest_filled_state_percent": {"C 2p": 52, "N 2p": 38, "H 1s": 5, "O 2p": 3, "the rest": 3}, "shares_of_the_lowest_empty_state_percent": {"C 2p": 75, "O 2p": 11, "N 2p": 9, "H 1s": 1, "the rest": 4}}, "ground_state": {"method": "r²SCAN+rVV10", "program": "our DFT code", "energy_above_hull_meV_per_atom": 137, "magnetic_order": "none"}, "notes_on_the_results": {"notes": ["What a shell has below the lowest energy that is counted, as in the 2s bands of N, O and F, is left out, so its count can be short. That limit may run through a band here, so the marks and centres of H 1s and N 2p may depend on it.", "The remaining notes are on the crystal's structure and ground state.", "In our tests on crystals of molecules, so narrow a gap in r²SCAN+rVV10 was typically 25 to 40% narrower than HSE06's, which may itself be too narrow."]}, "run_times": {"this_property": ["Our DFT code, r²SCAN+rVV10 single point with density of states (68 atoms, 45 k-points, 360-point k-mesh for the density of states): 2.2 min on 16 vCPUs (AMD EPYC)."]}}